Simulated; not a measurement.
{"formula": "YAg3In2", "space_group": "C2/m", "property": "optical response and colour of a metal", "method": {"name": "r²SCAN", "program": "dft", "known_error": "In our tests on 21 metals, its reflectance near 633 nm missed the measured one by 4 percentage points in the median, but by 19 to 28 in copper, TiN and AuAl₂, and in an earlier test by 38 in VN."}, "notes": ["The spectrum is that of independent particles, without local fields or spin–orbit coupling. The free electrons' damping isn't calculated, but taken as 0.1 eV. The transitions between bands are smeared by 0.1 eV, and their lifetimes, which would smooth peaks and dips, are left out.", "A reflectance is a flat surface's at normal incidence, and the colour is that of its mirror reflection in daylight. They and ε are means over polarisations. The film is free-standing and has that mean ε, and the sunlight is AM1.5G. The sphere is far smaller than the wavelength, and a value for a range is a mean over photon energy.", "r²SCAN puts the filled d bands of Ag too high, so any transitions from them begin too low, in a true metal by some tenths of an eV.", "The lowest plasmon is taken as the first energy at which ε₁ rises through zero with an ε₂ under 2, or under 5 if that zero is sharp. The strongest peak of energy loss can lie far higher. Over 8 eV ε₁ often grazes zero, so the plasmon can be many eV wide, and another zero could have counted. Its energy hasn't been tested against measurement."], "values": {"unscreened_plasma_energy_of_free_electrons_eV": 3.98, "least_unscreened_plasma_energy_over_polarisations_eV": 3.05, "polarisation_of_plasmon_and_onset": "in the direction in which the crystal conducts best", "lowest_plasmon_eV": 10.97, "interband_onset_eV": null, "reflectance_percent": {"450 nm": 58, "550 nm": 61, "633 nm": 65, "650 nm": 66}, "permittivity_at_633_nm": {"ε1": -9.7, "ε2": 18}, "interband_ε2": {"0.5 eV": 71, "0.75 eV": 55, "1 eV": 46, "1.25 eV": 33, "1.5 eV": 29, "2 eV": 17, "3 eV": 11, "5 eV": 5.6}, "plasmonic_quality_−ε1/ε2_at_633_nm": 0.53, "colour_CIELAB": {"L*": 83, "a*": 1, "b*": 3, "C*": 3}, "sunlight_absorbed_by_an_opaque_piece_percent": 35, "daylight_through_a_10_nm_film_percent": 26, "width_of_hyperbolic_range_eV": 0.0, "absorption_of_a_small_sphere_in_water_um2_per_um3": {"400 to 700 nm": 18, "700 to 1350 nm": 4.0}, "mean_interband_ε2_from_800_to_2500_nm": 45}, "structure": {"cell": {"a": 17.125, "b": 4.598, "c": 6.727, "beta": 104.5}, "sites": [["Y", "4i", 0.1163, 0, 0.156], ["Ag", "4i", 0.0712, 0, 0.6628], ["Ag", "4i", 0.3045, 0, 0.0801], ["Ag", "4i", 0.371, 0, 0.5049], ["In", "4i", 0.2339, 0, 0.6595], ["In", "4i", 0.4829, 0, 0.2]], "relaxed_in": "r²SCAN", "starting_structure": "a calculated one from the Alexandria database"}, "ground_state": {"method": "r²SCAN", "program": "dft", "energy_above_hull_meV_per_atom": 32, "magnetic_order": "none"}, "notes_on_the_results": {"notes": ["The free electrons' plasma energy is 3.98 eV (4.5 along b, 4.3 at 32° from a and 3.1 at 47° from c). The plasmon is given for light polarised in the direction in which the crystal conducts best. With the transitions between bands, the lowest plasmon lies at 10.97 eV, where that polarisation's ε₁ rises through zero and ε₂, with the free electrons' part, is 0.98.", "For light polarised in the direction in which the crystal conducts best, the ε₂ of the transitions between bands is already over 1 at 0.3 eV, the lowest energy that is looked at, so no onset is given. A clear window, in which it stays under 1 just above the plasmon, is looked for only where the plasmon lies under 5 eV.", "At 633 nm, by axis, ε is −17 + 17i at 6° from c, −6.3 + 16i along b and −5.3 + 22i nearly perpendicular to the bc plane. Depending on the polarisation, the reflectance runs from 59 to 73%, a contrast of 13 points by the unrounded values.", "The absorption of a small sphere of it in water has no strong, clear peak between 0.5 and 5 eV, but rises to 91 μm² per μm³ by 5 eV. The sphere's plasmon needs ε₁ near −3.5 and a small ε₂.", "From 0.49 eV to 1.58 eV, ε₁ is negative for one polarisation and positive for another. But to count as hyperbolic it has to be larger in size than ε₂ in both, and no such range is 0.05 eV wide. Within that stretch it comes nearest at 0.78 eV, where ε is −23 + 47i along b and 21 + 46i at 48° from c."]}, "run_times": {"this_property": ["r²SCAN single point with independent-particle optics (12 atoms, 240 k-points, 120-point k-mesh for the optics, 179 bands, k·p interpolation between the k-points): 81 s on 16 vCPUs (Intel Xeon)."]}}